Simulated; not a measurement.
{"formula": "Sr3Ga2Sn2", "space_group": "Immm", "property": "orbital make-up of the electronic states", "method": {"name": "r²SCAN, with Löwdin's projections of the states", "program": "our DFT code", "known_error": "In our tests on 61 crystals, our DFT code and VASP agreed within 0.05 eV on a centre and 1 point on a share nine times in ten, but another choice of orbitals often changes a share by 10 to 60% of itself, and typically moves a centre by 0.1 eV, or by 0.3 for an early metal's d and 0.7 for a metal's p."}, "notes": ["Our DFT code projects the states on free atoms' orbitals, made orthogonal by Löwdin's method, and our own script averages over energy, so counts and shares are approximate.", "A shell's centre is the mean energy of the middle 80% of its filled states, over all its element's atoms, and its marks are the means around their 10% and 90% points. Its count includes its share of the bonds, so a formally empty shell has one too.", "Energies are from the Fermi level, and states are counted down to −17 eV. A shell may have gaps between its marks, so its centre is a mean and needn't be a level. Weight in a distant band can pull a mark far out, and the centre too.", "Densities of states are of both spins, and are converged to about 5%, except beside narrow peaks and in dips. Those at the Fermi level are averaged over about 0.1 eV, so beside a steep edge they take in its tail.", "The rest of the states lies in shells that aren't named, such as most elements' outer s, or in no orbital, as between the atoms. Most metals' empty p shells aren't projected on, so their neighbours' counts and shares take in part of that weight.", "The empty d shell of Sr is projected on for the shares, and not for the counts.", "The d shell of Sr is wide enough to take in part of the neighbours' states, so its weight at the Fermi level can be too high.", "These states are calculated without spin–orbit coupling, which would split Sn 5p."], "structure": {"cell": {"a": 4.46, "b": 4.94, "c": 19.676}, "sites": [["Sr", "2a", 0, 0, 0], ["Sr", "4j", 0.5, 0, 0.1808], ["Ga", "4i", 0, 0, 0.4386], ["Sn", "4j", 0.5, 0, 0.36]], "relaxed_in": "r²SCAN", "starting_structure": "a calculated one, made by putting other elements into a structure from the Materials Project or the Crystallography Open Database and relaxing it with the learned potential PET-OMat"}, "values": {"filled_shells": {"Ga 4s": {"electrons_per_atom": 1.2, "centre_eV": -6.83, "lower_mark_eV": -9.1, "upper_mark_eV": -3.4}, "Ga 4p": {"electrons_per_atom": 2.6, "centre_eV": -2.67, "lower_mark_eV": -7.3, "upper_mark_eV": -0.7}, "Sn 5s": {"electrons_per_atom": 1.5, "centre_eV": -7.37, "lower_mark_eV": -8.9, "upper_mark_eV": -4.0}, "Sn 5p": {"electrons_per_atom": 3.6, "centre_eV": -1.99, "lower_mark_eV": -4.6, "upper_mark_eV": -0.9}}, "states_at_the_fermi_level_per_eV_per_atom": 0.27, "mean_states_per_eV_per_atom_in_ranges_from_the_fermi_level": {"−1.5 to 0 eV": 0.49, "−0.3 to 0 eV": 0.25, "0 to 0.3 eV": 0.29, "0 to 1.5 eV": 0.5}, "shares_at_the_fermi_level_percent": {"Sr 4d": 52, "Ga 4p": 22, "Sn 5p": 16, "Ga 4s": 5, "the rest": 5}, "states_at_the_fermi_level_per_eV_per_atom_of_its_element": {"Sr 4d": 0.33, "Ga 4s": 0.045, "Ga 4p": 0.2, "Sn 5s": 0.003, "Sn 5p": 0.15}}, "ground_state": {"method": "r²SCAN", "program": "our DFT code", "energy_above_hull_meV_per_atom": 0, "magnetic_order": "none"}, "notes_on_the_results": {"notes": ["Within 1.5 eV of the Fermi level the density of states, per eV and atom and averaged over about 0.1 eV, is highest (0.87) at −1.25 eV. It stays above half of that from −2.78 to −0.83 eV, which reaches beyond those 1.5 eV. Within 1.5 eV of the Fermi level it is lowest (0.19) at −0.40 eV."]}, "run_times": {"this_property": ["Our DFT code, r²SCAN single point with density of states, 2 runs (7 atoms, 8×8×8 k-mesh, 15×15×15 k-mesh for the density of states): 33 to 36 s each on 16 vCPUs (AMD EPYC).", "Of these, the runs added for the analysis of the shells (methods run: r²SCAN) used 8.8 vCPU-minutes.", "Of these, the runs added for the analysis of the Fermi level (methods run: r²SCAN) used 9.6 vCPU-minutes.", "A calculation may also rest on runs that weren't added for it."]}}